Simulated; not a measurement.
{"formula": "NbNi6Zn", "space_group": "P4/mmm", "property": "orbital make-up of the electronic states", "method": {"name": "r²SCAN, with Löwdin's projections of the states", "program": "our DFT code", "known_error": "In our tests on 61 crystals, our DFT code and VASP agreed within 0.05 eV on a centre and 1 point on a share nine times in ten, but another choice of orbitals often changes a share by 10 to 60% of itself, and typically moves a centre by 0.1 eV, or by 0.3 for an early metal's d and 0.7 for a metal's p."}, "notes": ["Our DFT code projects the states on free atoms' orbitals, made orthogonal by Löwdin's method, and our own script averages over energy, so counts and shares are approximate.", "A shell's centre is the mean energy of the middle 80% of its filled states, over all its element's atoms, and its marks are the means around their 10% and 90% points. Its count includes its share of the bonds, so a formally empty shell has one too.", "In our tests against measurement (in arXiv:1505.05245 and arXiv:2007.11150), r²SCAN put the d states of Zn and Cd 1.6 to 3.2 eV too high.", "Energies are from the Fermi level, and states are counted down to −12 eV, or −17 for Nb 4d and Zn 3d. A shell may have gaps between its marks, so its centre is a mean and needn't be a level. Weight in a distant band can pull a mark far out, and the centre too.", "Densities of states are of both spins, and are converged to about 5%, except beside narrow peaks and in dips. Those at the Fermi level are averaged over about 0.1 eV, so beside a steep edge they take in its tail.", "The rest of the states lies in shells that aren't named, such as most elements' outer s, or in no orbital, as between the atoms. Most metals' empty p shells aren't projected on, so their neighbours' counts and shares take in part of that weight."], "caution": "The crystal's structure or ground state is in some doubt; see the notes after the results.", "structure": {"cell": {"a": 3.613, "c": 7.038}, "sites": [["Nb", "1a", 0, 0, 0], ["Ni", "1c", 0.5, 0.5, 0], ["Ni", "1d", 0.5, 0.5, 0.5], ["Ni", "4i", 0, 0.5, 0.2552], ["Zn", "1b", 0, 0, 0.5]], "relaxed_in": "r²SCAN", "starting_structure": "a calculated one from the Open Quantum Materials Database"}, "values": {"filled_shells": {"Nb 4d": {"electrons_per_atom": 4.4, "centre_eV": -3.46, "lower_mark_eV": -5.2, "upper_mark_eV": -1.2}, "Ni 3d": {"electrons_per_atom": 8.9, "centre_eV": -1.98, "lower_mark_eV": -3.8, "upper_mark_eV": -0.6}, "Zn 3d": {"electrons_per_atom": 10.0, "centre_eV": -7.24, "lower_mark_eV": -7.4, "upper_mark_eV": -6.5}}, "states_at_the_fermi_level_per_eV_per_atom": 0.51, "mean_states_per_eV_per_atom_in_ranges_from_the_fermi_level": {"−1.5 to 0 eV": 1.78, "−0.3 to 0 eV": 0.79, "0 to 0.3 eV": 0.31, "0 to 1.5 eV": 0.64}, "shares_at_the_fermi_level_percent": {"Ni 3d": 87, "Nb 4d": 5, "the rest": 8}, "states_at_the_fermi_level_per_eV_per_atom_of_its_element": {"Nb 4d": 0.21, "Ni 3d": 0.6, "Zn 3d": 0.008}}, "ground_state": {"method": "r²SCAN", "program": "our DFT code", "energy_above_hull_meV_per_atom": 0, "magnetic_order": "ferromagnetic"}, "notes_on_the_results": {"notes": ["Within 1.5 eV of the Fermi level the density of states, per eV and atom and averaged over about 0.1 eV, is highest (2.60) at the lower end of that range. Within 1.5 eV of the Fermi level it is lowest (0.16) at +0.50 eV.", "The remaining notes are on the crystal's structure and ground state.", "DFT often gives a metal weak moments that the real one lacks, so this one's may not be real."]}, "run_times": {"this_property": ["Our DFT code, r²SCAN single point with density of states, 2 runs (8 atoms, 3,240-point k-mesh for the density of states, spin-polarised): 35 s (500 k-points) and 74 s (1,800 k-points) on 16 vCPUs (AMD EPYC)."]}}